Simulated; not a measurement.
{"formula": "WMoS4", "space_group": "P-6m2", "property": "effective masses", "method": {"name": "r²SCAN+rVV10 without spin–orbit coupling or phonons, as the bare bands' conductivity masses, averaged over each edge's carriers at 300 K", "program": "The DFT code and BoltzTraP2 26.3.1", "known_error": "In our tests against HSE06 with spin–orbit coupling, r²SCAN's mean masses were 8% off for the electrons of 12 semiconductors and 13% off for the holes of nine, which were mostly too light."}, "notes": ["A carrier's mass is the harmonic mean over directions.", "The distance to the next band is the least at one k-point, among the states within 0.1 eV of the edge.", "Spin–orbit coupling on its heavy atoms can change the masses markedly."], "caution": "The crystal's structure or ground state is in some doubt; see the notes after the results.", "values": {"electron_mass_mₑ": 0.71, "electron_masses_by_direction_mₑ": {"in the ab plane": 0.5, "along c": 4.4}, "electron_density_of_states_mass_mₑ": 2.3, "effective_density_of_conduction_states_at_300_K_per_cm3": 9e+19, "conduction_bottom_at": "K", "distance_to_the_next_conduction_band_eV": 0.37, "hole_mass_mₑ": 0.73, "hole_masses_by_direction_mₑ": {"in the ab plane": 0.67, "along c": 0.88}, "hole_density_of_states_mass_mₑ": 0.72, "effective_density_of_valence_states_at_300_K_per_cm3": 1.5e+19, "valence_top_at": "Γ", "distance_to_the_next_valence_band_eV": 0.59}, "structure": {"cell": {"a": 3.171, "c": 12.464}, "sites": [["W", "1a", 0, 0, 0], ["Mo", "1d", "1/3", "2/3", 0.5], ["S", "2g", 0, 0, 0.3751], ["S", "2h", "1/3", "2/3", 0.1253]], "relaxed_in": "r²SCAN+rVV10", "starting_structure": "a calculated one from the Alexandria database"}, "ground_state": {"method": "r²SCAN+rVV10", "program": "dft", "energy_above_hull_meV_per_atom": 0, "magnetic_order": "none"}, "notes_on_the_results": {"notes": ["The remaining notes are on the crystal's structure and ground state.", "The crystal's relaxation began in space group P3m1 with 6 atoms in the primitive cell, and ended within 0.03 Å of the higher symmetry of space group P-6m2.", "At its size, the gap in r²SCAN+rVV10 is typically 20 to 40% too narrow, by our tests, and can be under half the real one."]}, "run_times": {"this_property": ["r²SCAN+rVV10 single point with band energies (6 atoms, 225 k-points, bands at 77 k-points): 9 s on 4 vCPUs (AMD EPYC).", "r²SCAN+rVV10 single point with band energies, 4 runs (6 atoms, 225 k-points): from 7 s (bands at 320 k-points) to 9 s (bands at 226 k-points) on 16 vCPUs (AMD EPYC), summing to 32 s.", "BoltzTraP2, band interpolation and Boltzmann transport (6 atoms, 4 bands, 527 irreducible k-points): 10 s on 4 vCPUs (AMD EPYC).", "Together these used 9.8 vCPU-minutes."]}}